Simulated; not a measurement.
{"formula": "NaNiF3", "space_group": "Cmcm", "property": "orbital make-up of the electronic states", "method": {"name": "r²SCAN+U (U = 2.4 eV on Ni), with Löwdin's projections of the states", "program": "our DFT code", "known_error": "In our tests on eleven compounds of Cr to Ni, VASP's U, which acts on other orbitals than our DFT code's, gave the d states 1 to 9 points more of the valence edge, in one made the lowest empty state another band's, and moved the d states' centre up by up to 0.4 eV and the anion's p down by up to 0.6 in the five where those were compared, while another choice of orbitals often changes a share by 10 to 60% of itself."}, "notes": ["Our DFT code projects the states on free atoms' orbitals, made orthogonal by Löwdin's method, and our own script averages over energy, so counts and shares are approximate.", "A shell's centre is the mean energy of the middle 80% of its filled states, over all its element's atoms, and its marks are the means around their 10% and 90% points. Its count includes its share of the bonds, so a formally empty shell has one too.", "What a shell has below the lowest energy that is counted, as in the 2s bands of N, O and F, is left out, so its count can be short.", "Energies are from the valence-band top, and states are counted down to −12 eV. A shell may have gaps between its marks, so its centre is a mean and needn't be a level. Weight in a distant band can pull a mark far out, and the centre too.", "The U lowers the filled states of the shell that it acts on and raises the empty ones, so these figures depend on its size.", "The shares of the highest filled and the lowest empty state are means over any states that are degenerate with them. Those within 0.3 eV can differ, since a flatter band nearby can outweigh that state.", "The rest of the states lies in shells that aren't named, such as most elements' outer s, or in no orbital, as between the atoms. Most metals' empty p shells aren't projected on, so their neighbours' counts and shares take in part of that weight.", "The remaining notes are on the crystal's structure and ground state.", "The measured crystal that matches it was made under high pressure, and may be only metastable at normal pressure.", "A real form can lie above another if it is made at high pressure or temperature. DFT can also misrank two forms, as r²SCAN puts rutile above anatase, and hcp Co above bcc.", "In our tests on five chlorides and bromides, the gap in r²SCAN with a U was up to 1.5 eV too narrow. We have tested no fluoride, whose gap may be several eV too narrow.", "r²SCAN+U can choose the wrong magnetic order, or give one to a crystal that really has none."], "structure": {"cell": {"a": 3.007, "b": 9.968, "c": 7.353}, "sites": [["Na", "4c", 0, 0.2534, 0.25], ["Ni", "4a", 0, 0, 0], ["F", "4c", 0, 0.9233, 0.25], ["F", "8f", 0, 0.3707, 0.5586]], "relaxed_in": "r²SCAN+U (U = 2.4 eV on Ni)", "starting_structure": "a measured one from the Crystallography Open Database"}, "values": {"filled_shells": {"Ni 3d": {"electrons_per_atom": 8.2, "centre_eV": -1.61, "lower_mark_eV": -4.6, "upper_mark_eV": -0.2}, "F 2p": {"electrons_per_atom": 5.8, "centre_eV": -2.83, "lower_mark_eV": -4.6, "upper_mark_eV": -0.9}}, "shares_within_0.3_eV_of_the_valence_band_top_percent": {"Ni 3d": 68, "F 2p": 31, "the rest": 1}, "shares_within_0.3_eV_of_the_conduction_band_bottom_percent": {"Ni 3d": 89, "F 2p": 9, "the rest": 2}, "shares_of_the_highest_filled_state_percent": {"Ni 3d": 68, "F 2p": 31, "the rest": 1}, "shares_of_the_lowest_empty_state_percent": {"Ni 3d": 90, "F 2p": 7, "the rest": 3}}, "ground_state": {"method": "r²SCAN+U", "program": "our DFT code", "energy_above_hull_meV_per_atom": 14, "magnetic_order": "antiferromagnetic"}, "notes_on_the_results": {"notes": ["The remaining notes are on the crystal's structure and ground state.", "The crystal lies 14 meV per atom above another structure of this formula, a measured one (COD 1546377) in space group Pnma."]}, "run_times": {"this_property": ["Our DFT code, r²SCAN+U single point with density of states (10 atoms, 324 k-points, 2,888-point k-mesh for the density of states, spin-polarised): 61 s on 16 vCPUs (AMD EPYC)."]}}